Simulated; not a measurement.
{"formula": "CaMgPd", "space_group": "Pnma", "property": "relaxed structure and formation energy", "method": {"name": "r²SCAN", "program": "dft", "known_error": "On alloys and other crystals with few anions or none in our tests, it missed measured formation enthalpies by 0.05 eV per atom and volumes by 1.5% on average. Its competing phases and elements may have used one too. Put on one zero, their energies agreed within 0.13 meV per atom in nine of ten, but about one magnetic run in fifty ended in another state."}, "notes": ["A learned potential took the relaxation's first steps, and DFT finished it. No distortion of lower symmetry was looked for, except any that an order of spins or orbitals brings, so the crystal may be unstable against one.", "The hull is built from a list of measured and predicted phases of these elements, in the same method. Most of those were relaxed by a learned potential and then loosely by DFT, which in a few left the potential's cell as it was.", "In our tests the cohesive energies of 22 transition metals missed by 0.4 eV per atom on average, and a compound carries its elements' errors in proportion.", "The states at the Fermi level are averaged over about 0.1 eV.", "Our list of phases has no other structure of this formula, so none was compared."], "structure": {"cell": {"a": 7.339, "b": 4.309, "c": 8.48}, "sites": [["Ca", "4c", 0.0304, 0.25, 0.1758], ["Mg", "4c", 0.139, 0.25, 0.5615], ["Pd", "4c", 0.2709, 0.25, 0.8751]], "relaxed_in": "r²SCAN", "before_relaxation": {"source": "a calculated one from the Materials Project", "space_group": "Pnma", "cell": {"a": 7.326, "b": 4.322, "c": 8.486}, "sites": [["Ca", "4c", 0.0298, 0.25, 0.1758], ["Mg", "4c", 0.1391, 0.25, 0.561], ["Pd", "4c", 0.2714, 0.25, 0.8749]]}}, "values": {"formation_energy_eV_per_atom": -0.6, "energy_above_hull_meV_per_atom": 0, "cohesive_energy_eV_per_atom": 3.23, "band_gap_eV": 0.0, "states_at_fermi_level_per_eV_per_atom": 0.4, "unenhanced_sommerfeld_coefficient_mJ_per_K2_per_mol_of_atoms": 0.94, "density_g_per_cm3": 4.23, "volume_Å3_per_atom": 22.35, "magnetic_order": "none", "dimensions_of_bonding": 3, "is_polar": false, "nearest_neighbours_Å": {"Mg–Pd": 2.75, "Ca–Pd": 3.1}, "neighbours": {"Ca": "5 Pd (3 at 3.10 and 2 at 3.12 Å), 6 Mg at 3.34 to 3.51 Å and 2 Ca at 3.71 Å", "Mg": "4 Pd (3 at 2.75 and 1 at 2.83 Å), 2 Mg at 3.14 Å and 6 Ca at 3.34 to 3.51 Å [distorted cuboctahedron]", "Pd": "4 Mg (3 at 2.75 and 1 at 2.83 Å) and 5 Ca (3 at 3.10 and 2 at 3.12 Å)"}, "lowest_mixture_of_other_formulas": [{"formula": "Ca2Mg3Pd2", "space_group": "C2/m", "share_of_atoms": 0.583, "formation_energy_eV_per_atom": -0.521, "structure_is_from": "Alexandria"}, {"formula": "Ca2MgPd2", "space_group": "Immm", "share_of_atoms": 0.417, "formation_energy_eV_per_atom": -0.658, "structure_is_from": "the Materials Project"}], "energy_above_that_mixture_meV_per_atom": -22}, "notes_on_the_results": {"notes": ["The formation energy is relative to fcc Ca, hcp Mg and fcc Pd (ferromagnetic in r²SCAN, unlike the real metal; the moments lower it by about 10 meV per atom).", "The relaxed crystal is itself among the listed phases, one from the Materials Project, and the Materials Project or the COD lists a sample in its space group.", "No lower state came from starting with parallel spins."]}, "run_times": {"relaxation_and_ground_state": ["r²SCAN single point, 5 runs (12 atoms): from 14 s (32 k-points, spin-polarised) to 32 s (320 k-points) on 4 vCPUs (AMD EPYC), summing to 1.9 min.", "r²SCAN relaxation, 2 runs (12 atoms, 4 steps): 10 s (144 k-points) and 18 s (320 k-points) on 16 vCPUs (AMD EPYC).", "r²SCAN single point with band energies (12 atoms, 168 k-points, bands at 170 k-points): 11 s on 16 vCPUs (AMD EPYC).", "Together these used 18 vCPU-minutes."]}}